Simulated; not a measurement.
{"formula": "InGa2Al", "space_group": "Pmmm", "property": "relaxed structure and formation energy", "method": {"name": "r²SCAN", "program": "dft", "known_error": "On alloys and other crystals with few anions or none in our tests, it missed measured formation enthalpies by 0.05 eV per atom and volumes by 1.5% on average. Its competing phases and elements may have used any of our builds. Put on one zero, their energies agreed within 0.13 meV per atom in nine of ten, but about one magnetic run in fifty ended in another state."}, "notes": ["A learned potential took the relaxation's first steps, and DFT finished it. No distortion of lower symmetry was looked for, except any that an order of spins or orbitals brings, so the crystal may be unstable against one.", "The hull is built from a list of measured and predicted phases of these elements, in the same method. Most of those were relaxed by a learned potential and then loosely by DFT, which in a few left the potential's cell as it was.", "The states at the Fermi level are averaged over about 0.1 eV.", "The formation energy is relative to tetragonal In, α-Ga and fcc Al.", "Our list of phases has no other structure of this formula, so none was compared."], "structure": {"cell": {"a": 2.92, "b": 3.115, "c": 8.682}, "sites": [["In", "1a", 0, 0, 0], ["Ga", "2r", 0, 0.5, 0.2913], ["Al", "1d", 0.5, 0, 0.5]], "relaxed_in": "r²SCAN", "before_relaxation": {"source": "a calculated one from the Alexandria database", "space_group": "Pmmm", "cell": {"a": 3.068, "b": 3.148, "c": 8.624}, "sites": [["In", "1a", 0, 0, 0], ["Ga", "2r", 0, 0.5, 0.2971], ["Al", "1d", 0.5, 0, 0.5]]}}, "values": {"formation_energy_eV_per_atom": 0.079, "energy_above_hull_meV_per_atom": 79, "cohesive_energy_eV_per_atom": 2.84, "band_gap_eV": 0.0, "states_at_fermi_level_per_eV_per_atom": 0.38, "unenhanced_sommerfeld_coefficient_mJ_per_K2_per_mol_of_atoms": 0.91, "density_g_per_cm3": 5.91, "volume_Å3_per_atom": 19.74, "magnetic_order": "none", "dimensions_of_bonding": 3, "is_polar": false, "nearest_neighbours_Å": {"Ga–Al": 2.8, "In–In": 2.92}, "neighbours": {"In": "4 In (2 at 2.92 and 2 at 3.12 Å) and 4 Ga at 2.97 Å", "Ga": "4 Al at 2.80 Å, 4 Ga (2 at 2.92 and 2 at 3.12 Å) and 2 In at 2.97 Å", "Al": "8 Ga at 2.80 Å and 4 Al (2 at 2.92 and 2 at 3.12 Å) [cuboctahedron]"}, "lowest_mixture_of_other_formulas": [{"formula": "Ga", "share_of_atoms": 0.5}, {"formula": "Al", "share_of_atoms": 0.25}, {"formula": "In", "share_of_atoms": 0.25}], "energy_above_that_mixture_meV_per_atom": 79}, "notes_on_the_results": {"notes": ["No moments survive from a start with parallel spins."]}, "run_times": {"relaxation_and_ground_state": ["The learned potential PET-MAD, first guess at the structure, which DFT may not use (4 atoms): 9 s on 4 vCPUs (Intel Xeon).", "r²SCAN single point, 3 runs (4 atoms): from 6 s (378 k-points, light settings) to 10 s (378 k-points, spin-polarised, light settings) on 4 vCPUs (AMD EPYC), summing to 23 s.", "r²SCAN relaxation (4 atoms, 432 k-points, 10 steps): 16 s on 4 vCPUs (AMD EPYC).", "r²SCAN relaxation (4 atoms, 2,720 k-points, 11 steps): 24 s on 16 vCPUs (AMD EPYC).", "r²SCAN single point with band energies (4 atoms, 540 k-points, bands at 471 k-points): 15 s on 4 vCPUs (AMD EPYC).", "Together these used 11 vCPU-minutes."]}}